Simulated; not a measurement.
{"formula": "Sc3NiRu2Ga3", "space_group": "P-62m", "property": "plasma frequency and Fermi velocity", "method": {"name": "r²SCAN", "program": "The DFT code and BoltzTraP2 26.3.1", "known_error": "In our tests on 28 metals, its plasma frequencies missed the measured ones by 13% in the median and were mostly too high, most of all in the magnets Fe and FeSn, at 1.7 and 2.6 times the measured."}, "notes": ["BoltzTraP2 interpolated the bands from 800 irreducible k-points. The sums over the Fermi surface are at 300 K, without spin–orbit coupling. The plasma frequency is Drude's, unscreened. All electrons are taken to have one mean free path λ, which isn't calculated. Correlations that make electrons heavier are left out."], "structure": {"cell": {"a": 7.034, "c": 3.383}, "sites": [["Sc", "3f", 0.3965, 0, 0], ["Ni", "1a", 0, 0, 0], ["Ru", "2d", "1/3", "2/3", 0.5], ["Ga", "3g", 0.7411, 0, 0.5]], "relaxed_in": "r²SCAN", "starting_structure": "a calculated one from the Open Quantum Materials Database"}, "values": {"plasma_frequency_eV": 3.96, "rms_fermi_velocity_1e5_m_per_s": 3.71, "resistivity_times_mean_free_path_1e-16_ohm_m2": 13.3, "lowest_plasma_frequency_eV": 3.18, "highest_plasma_frequency_eV": 5.17, "resistivity_times_mean_free_path_along_best_axis_1e-16_ohm_m2": 8.1, "resistivity_times_mean_free_path_along_worst_axis_1e-16_ohm_m2": 19.5}, "ground_state": {"method": "r²SCAN", "program": "dft", "energy_above_hull_meV_per_atom": 55, "magnetic_order": "none"}, "notes_on_the_results": {"notes": ["The plasma frequency is 3.18 eV in the ab plane and 5.17 along c, with a root mean square of 3.96. On their own k-mesh, these sums have 0.70 states per eV and atom at the Fermi level.", "The resistivity times λ is 19.5 × 10⁻¹⁶ Ω m² in the ab plane and 8.10 along c, with a harmonic mean of 13.3."]}, "run_times": {"this_property": ["r²SCAN single point with band energies, 2 runs (9 atoms, 432 k-points): 24 s (bands at 64 k-points) and 34 s (bands at 140 k-points) on 4 vCPUs (AMD EPYC).", "r²SCAN single point with band energies, 5 runs (9 atoms, 432 k-points): from 12 s (bands at 320 k-points) to 24 s (bands at 800 k-points) on 16 vCPUs (AMD EPYC), summing to 94 s.", "BoltzTraP2, band interpolation and Boltzmann transport, 4 runs (9 atoms, 6 bands): from 4 s (64 irreducible k-points) to 11 s (800 irreducible k-points) on 4 vCPUs (AMD EPYC), summing to 25 s.", "Together these used 31 vCPU-minutes."]}}